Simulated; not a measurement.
{"formula": "BiNbO4", "space_group": "Cmc2_1", "property": "Seebeck coefficient against doping and temperature", "of": {"carriers": "electrons"}, "method": {"name": "Boltzmann equation at a constant relaxation time, on HSE06's bands with spin–orbit coupling, as our own script fitted them to its levels and r²SCAN's", "program": "The DFT code and BoltzTraP2 26.3.1"}, "notes": ["BoltzTraP2 interpolated the bands from 291 k-points that symmetry leaves distinct, and misses further points near the edges by about 1 meV.", "Each mass is that of one parabolic band with as many electrons and the same conductivity or Seebeck coefficient.", "The values without an axis are for grains of all orientations side by side.", "While one sign of carrier conducts, the coefficient depends on how the relaxation time changes with energy, and not on its length. The second set of values has scattering in proportion to the density of states, which in doped crystals missed measurements by more, nearly always falling short, and sometimes had the wrong sign.", "Doping only moves the Fermi level in the static crystal's bands, which is crude at 10²¹ per cm³. Phonon drag and polarons are left out, and whether the crystal can be so doped or so heated isn't calculated.", "The remaining notes are on the crystal's structure and ground state.", "With spin–orbit coupling a gap in r²SCAN is usually too narrow, so it needn't be nearer the real one than the gap without."], "caution": "Some of these results are doubtful; see the notes after them.", "values": {"net_doping_per_cm3": [1e+18, 1e+19, 1e+20, 1e+21], "seebeck_coefficient_microvolt_per_K": {"300 K": [-479, -284, -120, -24], "600 K": [-580, -383, -197, -66], "900 K": [-645, -447, -256, -113]}, "seebeck_coefficient_with_scattering_by_density_of_states_microvolt_per_K": {"300 K": [-417, -224, -66, 9], "600 K": [-509, -313, -130, 0], "900 K": [-567, -370, -179, -24]}, "seebeck_coefficient_by_axis_microvolt_per_K": {"a": {"300 K": [-483, -289, -125, -24], "600 K": [-586, -389, -203, -70], "900 K": [-652, -455, -264, -121]}, "b": {"300 K": [-461, -266, -94, -47], "600 K": [-551, -354, -170, -92], "900 K": [-628, -431, -244, -135]}, "c": {"300 K": [-481, -287, -122, -19], "600 K": [-581, -384, -198, -47], "900 K": [-637, -439, -246, -83]}}, "conductivity_over_relaxation_time_1e18_per_ohm_m_s": {"300 K": [0.033, 0.33, 3.0, 18], "600 K": [0.028, 0.28, 2.7, 17], "900 K": [0.023, 0.23, 2.2, 15]}, "conductivity_over_relaxation_time_by_axis_1e18_per_ohm_m_s": {"a": {"300 K": [0.054, 0.54, 5.1, 33], "600 K": [0.048, 0.48, 4.6, 31], "900 K": [0.041, 0.41, 3.9, 28]}, "b": {"300 K": [0.017, 0.17, 1.3, 5.1], "600 K": [0.012, 0.12, 1.0, 5.3], "900 K": [0.0087, 0.086, 0.79, 5.2]}, "c": {"300 K": [0.028, 0.28, 2.7, 16], "600 K": [0.025, 0.25, 2.3, 14], "900 K": [0.02, 0.2, 1.9, 12]}}, "fermi_level_above_the_conduction_band_bottom_eV": {"300 K": [-0.08, -0.02, 0.08, 0.29], "600 K": [-0.22, -0.1, 0.04, 0.27], "900 K": [-0.39, -0.21, -0.02, 0.23]}, "conductivity_mass_in_electron_masses": {"300 K": [0.85, 0.86, 0.93, 1.6], "600 K": [0.99, 1.0, 1.1, 1.7], "900 K": [1.2, 1.2, 1.3, 1.9]}, "seebeck_mass_in_electron_masses": {"300 K": [0.89, 0.9, 0.97, 0.81], "600 K": [0.98, 0.98, 1.0, 1.1], "900 K": [1.1, 1.1, 1.1, 1.4]}, "highest_power_factor_over_relaxation_time_1e10_W_per_m_K2_s": {"300 K": 4.4, "600 K": 11, "900 K": 19}, "doping_at_that_power_factor_per_cm3": {"300 K": 1e+20, "600 K": 2e+20, "900 K": 1e+21}, "seebeck_coefficient_at_that_power_factor_microvolt_per_K": {"300 K": -120, "600 K": -151, "900 K": -113}, "gap_of_these_bands_eV": 3.44}, "structure": {"cell": {"a": 3.915, "b": 15.102, "c": 5.645}, "sites": [["Bi", "4a", 0, 0.1923, 0], ["Nb", "4a", 0, 0.4178, 0.0448], ["O", "4a", 0, 0.0933, 0.5827], ["O", "4a", 0, 0.3008, 0.2763], ["O", "4a", 0, 0.3242, 0.8064], ["O", "4a", 0, 0.4804, 0.3631]], "relaxed_in": "r²SCAN", "starting_structure": "a calculated one from the Open Quantum Materials Database"}, "ground_state": {"method": "r²SCAN", "program": "dft", "energy_above_hull_meV_per_atom": 25, "magnetic_order": "none"}, "notes_on_the_results": {"notes": ["The bands are r²SCAN's, corrected by a fit to HSE06's own levels at 42 k-points. Near the edges the fit misses a point that is left out of it by about 5 meV, on average.", "The bands have a gap of 3.44 eV, against a gap of 2.61 eV in r²SCAN with spin–orbit coupling.", "Within 0.3 eV of their bottom, the conduction bands have minima at the zone-boundary point k = (0, 1, 0) (one valley). Here k is in the reciprocal axes of the conventional cell. Valleys with a barrier of under 15 meV between them count as one.", "The highest power factor is sought among the dopings of 10¹⁷ to 10²¹ per cm³ that give the coefficient the carriers' own sign, and leave the Fermi level within 0.5 eV of the gap. At 900 K it is still rising at one of those limits.", "The remaining notes are on the crystal's structure and ground state.", "The crystal lies 25 meV per atom above another structure of this formula, a measured one (COD 1532718) in space group Pnna.", "Without spin–orbit coupling, a wide gap in r²SCAN of an oxide of Bi is typically within about 10% of the measured edge of absorption."], "on_the_method": {"known_error": "In our only tests with gaps over 1 eV in r²SCAN, on three oxides and TiCoSb, whose gaps reach 2.2 eV, it fell short of all 14 measured coefficients, typically by a third."}}, "run_times": {"this_property": ["r²SCAN+SOC single point with band energies, 7 runs (12 atoms, 48 k-points): from 10 s (bands at 12 k-points) to 29 s (bands at 92 k-points) on 16 vCPUs (AMD EPYC), summing to 2.2 min.", "Gaussian-process model of a hybrid's correction to the bands, 3 runs: 2 to 3 s each on 4 vCPUs, summing to 8 s.", "HSE06+SOC single point with band energies, 2 runs (12 atoms, 36 k-points, light settings): 2.3 min (bands at 12 k-points) and 2.9 min (bands at 18 k-points) on 16 vCPUs (AMD EPYC).", "BoltzTraP2, band interpolation and Boltzmann transport (12 atoms, 20 bands, 291 irreducible k-points): 9 s on 4 vCPUs (AMD EPYC).", "BoltzTraP2, band interpolation and search for valleys (12 atoms, 20 bands, 291 irreducible k-points): 4 s on 4 vCPUs (AMD EPYC).", "Together these used 2.0 vCPU-hours."]}}